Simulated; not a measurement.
{"formula": "CeNiC2", "space_group": "Amm2", "property": "the elastic constants, and the bulk, shear and Young's moduli, in HSE06+D3", "method": {"name": "small strains in HSE06, starting from the crystal as relaxed in HSE06+D3", "program": "dft", "run_in": "HSE06+D3", "as_run": ["There are no reliable elastic constants in HSE06+D3. The change in r²SCAN's energies between the two k-meshes doesn't fit a stress that is linear in the strain, so it can't correct for the coarse k-mesh."], "in_general": "The crystal is relaxed in HSE06, with D3 dispersion if its ground state is in HSE06+D3 or has layers, chains or molecules, and strained slightly along each independent direction, in its magnetic order. Each cell's atoms are relaxed on a coarse k-mesh, and r²SCAN's change of stress on a fine one corrects for that, except in magnetic, correlated or nearly gapless insulators. The moduli are Hill's means at 0 K. The DFT code relaxes the crystal and each strained cell's atoms, and gives the stresses. Our own scripts combine them and fit the constants."}, "caution": "Some of these results are doubtful; see the notes after them.", "values": {"bulk_modulus_in_HSE06+D3_in_GPa": null, "shear_modulus_in_HSE06+D3_in_GPa": null, "Young's_modulus_in_HSE06+D3_in_GPa": null}, "structure": {"cell": {"a": 3.809, "b": 4.491, "c": 6.044}, "sites": [["Ce", "2a", 0, 0, 0], ["Ni", "2b", 0.5, 0, 0.3928], ["C", "4e", 0.5, 0.1505, 0.6979]], "relaxed_in": "HSE06+D3", "starting_structure": "a calculated one from the Materials Project"}, "notes_on_the_results": {"notes": ["There are no reliable elastic constants in HSE06+D3. The change in r²SCAN's energies between the two k-meshes doesn't fit a stress that is linear in the strain, so it can't correct for the coarse k-mesh.", "A linear fit to the stresses all the same gives, in GPa, C₁₁ = 186, C₁₂ = 98.4, C₁₃ = 98.3, C₂₂ = 357, C₂₃ = 140, C₃₃ = 293, C₄₄ = 135, C₅₅ = 96.0, C₆₆ = 87.4 (atoms relaxed under strains of about 2%, x along a and y in the plane of a and b, averaged over magnetic domains). Hill's mean of those gives a bulk modulus of 159 GPa and a shear modulus of 93.6 GPa. These numbers may be far off, and don't count as results."]}, "run_times": {"this_calculation": ["r²SCAN+rVV10 relaxation in a fixed cell for the elastic constants, 14 runs (4 atoms, 7,600 k-points, spin-polarised): from 7.8 min to 37 min (both of those: 6 steps) on 16 vCPUs, summing to 5.0 h.", "r²SCAN+rVV10 relaxation in a fixed cell for the elastic constants, with its SCF unconverged, 3 runs (4 atoms, 7,600 k-points, spin-polarised): 11 to 16 min each on 16 vCPUs (AMD EPYC), summing to 38 min.", "HSE06+D3 relaxation in a fixed cell for the elastic constants, 9 runs (4 atoms, 8×8×8 k-mesh, spin-polarised): from 5.7 min (5 steps) to 49 min (7 steps) on 16 vCPUs, summing to 3.4 h.", "r²SCAN+rVV10 single point for the elastic constants, 20 runs (4 atoms, spin-polarised): from 1.9 min (600 k-points) to 12 min (8×8×8 k-mesh) on 4 vCPUs, summing to 2.0 h.", "r²SCAN+rVV10 single point for the elastic constants, 22 runs (4 atoms, spin-polarised): from 46 s (600 k-points) to 27 min (7,600 k-points) on 16 vCPUs, summing to 2.1 h.", "HSE06+D3 single point for the elastic constants, 8 runs (4 atoms, 600 k-points, spin-polarised): 3.7 to 24 min each on 16 vCPUs, summing to 89 min.", "Together these used 210 vCPU-hours."]}}